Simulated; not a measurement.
{"formula": "Ac3AuO6", "space_group": "P2/m", "property": "spin–orbit splittings at the band edges", "method": {"name": "r²SCAN with spin–orbit coupling", "program": "dft", "known_error": "In our tests on 11 semiconductors with no atom heavier than tellurium, r²SCAN's split-off energies were typically 5% under the measured ones (in Carrier and Wei, arXiv:cond-mat/0403409), while its gaps are usually too narrow, and its spin splittings have had only one test against measurement (Sakano et al., arXiv:1205.3005)."}, "notes": ["The bands, and so the gap, were made self-consistent with spin–orbit coupling, with no atom moved.", "The crystal has an inversion, which with time reversal keeps every level twofold, so no band's spins are split.", "Coordinates of k are in the reciprocal axes of the conventional cell.", "The remaining notes are on the crystal's structure and ground state.", "In our tests on compounds of Rh, Ir, Pd, Pt or Au with oxygen or a halogen, the gap in r²SCAN was typically 30 to 50% narrower than HSE06's, which may itself be too wide."], "caution": "Some of these results are doubtful; see the notes after them.", "structure": {"cell": {"a": 4.155, "b": 5.884, "c": 7.173, "beta": 104.05}, "sites": [["Au", "1a", 0, 0, 0], ["Ac", "1c", 0, 0, 0.5], ["Ac", "2n", 0.3874, 0.5, 0.2218], ["O", "2l", 0.5, 0.2546, 0.5], ["O", "4o", 0.1337, 0.2459, 0.8375]], "relaxed_in": "r²SCAN", "starting_structure": "a guess, made by putting other elements into another crystal's structure, and relaxing or resizing it with learned potentials"}, "values": {"r²SCAN_gap_without_the_coupling_eV": 2.12, "r²SCAN_gap_with_the_coupling_eV": 2.09, "valence_top_at": "zone-boundary point k = (0.5, 0.5, −0.5)", "conduction_bottom_at": "zone-boundary point k = (0, 0.5, 0.5)", "valence_spin_splitting_meV": 0, "valence_spin_splitting_coefficient_α_eV_Å": 0, "conduction_spin_splitting_meV": 0, "conduction_spin_splitting_coefficient_α_eV_Å": 0}, "ground_state": {"method": "r²SCAN", "program": "dft", "energy_above_hull_meV_per_atom": 0, "magnetic_order": "none"}, "notes_on_the_results": {"notes": ["Without the coupling, the valence edge at the zone-boundary point k = (0.5, 0.5, −0.5) has three levels within 342 meV. With it, the second pair of levels there lies 342 meV lower than the first, and the third 495 meV lower. The closest fit to one threefold level has a split-off energy of 319 meV, with the reverse of the coupling's sign in p orbitals. That doesn't count as a value, since levels so far apart may be unrelated, and fit by chance.", "Without the coupling, the conduction edge isn't a threefold level that lies clear of the other bands, so it gets no split-off energy.", "The remaining notes are on the crystal's structure and ground state.", "The crystal's relaxation began in space group P-1 with 10 atoms in the primitive cell, and ended within 0.03 Å of the higher symmetry of space group P2/m."]}, "run_times": {"this_property": ["r²SCAN+SOC single point with band energies (10 atoms, 60 k-points, with a search for the band edges over many further k-points): 2.9 min on 16 vCPUs (AMD EPYC)."]}}